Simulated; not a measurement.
{"formula": "Ba6As3N", "space_group": "R-3", "property": "orbital make-up of the electronic states", "method": {"name": "r²SCAN+rVV10, with Löwdin's projections of the states", "program": "our DFT code", "known_error": "In our tests on 61 crystals, our DFT code and VASP agreed within 0.05 eV on a centre and 1 point on a share nine times in ten, but another choice of orbitals often changes a share by 10 to 60% of itself, and typically moves a centre by 0.1 eV, or by 0.3 for an early metal's d and 0.7 for a metal's p."}, "notes": ["Our DFT code projects the states on free atoms' orbitals, made orthogonal by Löwdin's method, and our own script averages over energy, so counts and shares are approximate.", "A shell's centre is the mean energy of the middle 80% of its filled states, over all its element's atoms, and its marks are the means around their 10% and 90% points. Its count includes its share of the bonds, so a formally empty shell has one too.", "What a shell has below the lowest energy that is counted, as in the 2s bands of N, O and F, is left out, so its count can be short.", "Energies are from the valence-band top, and states are counted down to −12 eV, or −17 for Ba 5p and As 4s. A shell may have gaps between its marks, so its centre is a mean and needn't be a level. Weight in a distant band can pull a mark far out, and the centre too.", "The shares of the highest filled and the lowest empty state are means over any states that are degenerate with them. Those within 0.3 eV can differ, since a flatter band nearby can outweigh that state.", "The empty d shell of Ba is projected on for the shares, and not for the counts.", "The d shell of Ba is wide enough to take in part of the neighbours' states, so its weight in the filled states can be too high.", "These states are calculated without spin–orbit coupling, which would split Ba 5p."], "caution": "Some of these results are doubtful; see the notes after them.", "structure": {"cell": {"a": 13.621, "c": 14.175}, "sites": [["Ba", "18f", 0.036, 0.1954, 0.3978], ["Ba", "18f", 0.0349, 0.1916, 0.904], ["As", "18f", 0.0524, 0.2723, 0.1765], ["N", "3a", 0, 0, 0], ["N", "3b", 0, 0, 0.5]], "relaxed_in": "r²SCAN+rVV10", "starting_structure": "a calculated one from the Alexandria database"}, "values": {"filled_shells": {"Ba 5p": {"electrons_per_atom": 6.0, "centre_eV": -13.0, "lower_mark_eV": -13.6, "upper_mark_eV": -12.2}, "As 4s": {"electrons_per_atom": 1.8, "centre_eV": -8.72, "lower_mark_eV": -10.0, "upper_mark_eV": -8.6}, "As 4p": {"electrons_per_atom": 4.8, "centre_eV": -0.79, "lower_mark_eV": -1.4, "upper_mark_eV": -0.3}, "N 2p": {"electrons_per_atom": 4.8, "centre_eV": -0.56, "lower_mark_eV": -1.3, "upper_mark_eV": -0.1}}, "shares_within_0.3_eV_of_the_valence_band_top_percent": {"As 4p": 38, "N 2p": 37, "Ba 5d": 19, "the rest": 7}, "shares_within_0.3_eV_of_the_conduction_band_bottom_percent": {"Ba 5d": 35, "As 4s": 11, "As 4p": 5, "N 2p": 1, "the rest": 49}, "shares_of_the_highest_filled_state_percent": {"As 4p": 43, "N 2p": 37, "Ba 5d": 12, "the rest": 7}, "shares_of_the_lowest_empty_state_percent": {"Ba 5d": 24, "As 4s": 14, "As 4p": 2, "the rest": 60}}, "ground_state": {"method": "r²SCAN+rVV10", "program": "our DFT code", "energy_above_hull_meV_per_atom": 90, "magnetic_order": "none"}, "notes_on_the_results": {"notes": ["The highest energy at which Ba 5p holds most of the states is −12.35 eV, and the next band begins 1.35 eV above that.", "The rest of the states lies in shells that aren't named, such as most elements' outer s, or in no orbital, as between the atoms. At the conduction-band bottom it is so large that the named shells are a poor description. Most metals' empty p shells aren't projected on, so their neighbours' counts and shares take in part of that weight.", "The remaining notes are on the crystal's structure and ground state.", "At its size, the gap in r²SCAN+rVV10 is typically 20 to 40% too narrow, by our tests, and can be under half the real one."]}, "run_times": {"this_property": ["Our DFT code, r²SCAN+rVV10 single point with density of states, 2 runs (20 atoms, 4×4×4 k-mesh, 6×6×6 k-mesh for the density of states): 57 to 58 s each on 16 vCPUs (AMD EPYC).", "Of these, the runs added for the analysis of the shells (methods run: r²SCAN+rVV10) used 15 vCPU-minutes.", "Of these, the runs added for the analysis of the band edges (methods run: r²SCAN+rVV10) used 15 vCPU-minutes.", "A calculation may also rest on runs that weren't added for it."]}}